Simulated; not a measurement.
{"material": "amorphous Zr₀.₈Ba₀.₂O₁.₁N₀.₄₇ on GaN", "family": "amorphous insulators on GaN and silicon carbide", "design": {"channel": "GaN", "host": "Zr", "guest": "Ba", "share": 0.2, "nitrogen": 0.3}, "what": "one cell of amorphous Zr₀.₈Ba₀.₂O₁.₁N₀.₄₇", "formula": "Ba8Zr31N18O43", "method": "Quenched from the melt with the learned potential PET-MAD, which also gave the vibrations, and relaxed with its cell in r²SCAN (our DFT code). The gap with vibrations is from one snapshot, so its difference from the gap at rest is noisy. A gap is at Γ. It passes over one filled level for every 20 anions, and up to as many empty ones that are spread over fewer than ten atoms. The optical permittivity is from r²SCAN in VASP.", "check_against_measurements": {"summary": "Barriers for holes were compared with 18 photoemission values from three groups, mostly of simple oxides on GaN. A change of insulator within one group's values was 0.63 eV off, against 1.03 eV for predicting no change, but among the metal oxides alone it was hardly better than predicting no change. Barriers for electrons failed the same check (1.6 eV off, no better than no change), and oxynitrides, the interface's own dipole and the other properties are unchecked.", "properties": {"barrier for holes": {"bar": "missed, with an error in a change of 0.63 eV, where 0.5 was allowed and predicting no change gives 1.03", "least_change_taken_as_resolved": "0.65 eV"}}, "failed": {"barrier for electrons": "an error in a change of 1.63 eV, against a bar of 0.50 and 1.60 for predicting no change"}}, "known_limit": "Against 12 measured cases on GaN and SiC, ten of this method's conduction edges were within about 0.8 eV, as often high as low. MgO's was about 3 eV too low, and that of an oxide of Al and Ti 1.5 eV too high. So a change in the barrier for electrons between insulators was no better than predicting none.", "caveats": ["By our own rule, a cell is partly crystallised if its cations' strongest Bragg peak is over half a perfect crystal's. Glassy ones have 0.15 to 0.4 of it, and some lie between.", "The hybrid's gaps of these glasses can miss those of real films by about 2 eV either way. Silica's is 9.9 eV against a measured 8.9 (Afanas'ev and Stesmans, 2000), and MgO's barriers on GaN are 2.3 eV for holes and 0.1 for electrons, against a measured 1.2 and 2.8 (Supardan and colleagues, 2019)."], "quench_ps": 13.8, "partly_crystallised": false, "density_g_cm3": 5.256, "optical_permittivity_zz": 4.941, "gap_ev": {"r2scan": 2.959, "hse06": 3.751, "dielectric_dependent_pbe0": 4.121, "dielectric_dependent_pbe0_with_vibrations": 3.959}, "cations": {"Ba": {"anions_around": 6.5, "median_bond_angstrom": 2.79}, "Zr": {"anions_around": 5.903, "median_bond_angstrom": 2.145}}, "largest_force_left_ev_angstrom": 0.025, "structure_from_learned_potential": {"lattice_angstrom": [[11.531, 0.0, 0.0], [0.0, 11.531, 0.0], [0.0, 0.0, 11.531]], "sites_fractional": [["O", 0.8462, 0.0935, 0.5151], ["Zr", 0.9712, 0.0218, 0.6305], ["N", 0.339, 0.734, 0.7926], ["O", 0.4036, 0.789, 0.2827], ["Zr", 0.7443, 0.7385, 0.6724], ["Zr", 0.2932, 0.742, 0.9738], ["N", 0.9985, 0.4887, 0.4578], ["Zr", 0.8565, 0.4797, 0.5567], ["O", 0.9223, 0.7739, 0.3476], ["O", 0.3033, 0.8938, 0.0975], ["Zr", 0.17, 0.8336, 0.7414], ["N", 0.526, 0.3549, 0.4818], ["O", 0.8542, 0.4203, 0.9453], ["O", 0.8369, 0.6974, 0.1461], ["N", 0.1205, 0.7731, 0.9089], ["Ba", 0.2897, 0.5123, 0.7388], ["Zr", 0.8011, 0.9852, 0.8336], ["Zr", 0.0492, 0.931, 0.9715], ["N", 0.0911, 0.6872, 0.6733], ["Zr", 0.3234, 0.0661, 0.0196], ["O", 0.4915, 0.0155, 0.0481], ["O", 0.6353, 0.7731, 0.5449], ["Zr", 0.146, 0.5158, 0.0565], ["Ba", 0.0148, 0.2632, 0.893], ["N", 0.8631, 0.9229, 0.9897], ["O", 0.8842, 0.2067, 0.215], ["O", 0.3331, 0.2605, 0.3847], ["O", 0.1039, 0.4846, 0.8666], ["N", 0.1449, 0.7043, 0.3677], ["Zr", 0.6527, 0.3866, 0.352], ["Zr", 0.0179, 0.6298, 0.8329], ["N", 0.6053, 0.6147, 0.7474], ["Ba", 0.4936, 0.5049, 0.0841], ["N", 0.2757, 0.4551, 0.246], ["N", 0.0238, 0.9638, 0.792], ["N", 0.0832, 0.2847, 0.346], ["O", 0.2261, 0.9769, 0.3544], ["O", 0.8699, 0.1362, 0.7423], ["O", 0.7272, 0.3979, 0.6904], ["Zr", 0.2161, 0.2893, 0.2219], ["Zr", 0.3857, 0.4394, 0.4004], ["Zr", 0.5731, 0.229, 0.8322], ["Ba", 0.6469, 0.9856, 0.5024], ["N", 0.768, 0.4518, 0.2271], ["O", 0.3007, 0.5626, 0.9798], ["O", 0.2241, 0.4371, 0.5028], ["Zr", 0.2524, 0.0604, 0.5106], ["O", 0.2815, 0.9542, 0.8704], ["Zr", 0.9136, 0.3536, 0.2982], ["Zr", 0.3789, 0.017, 0.7475], ["N", 0.0122, 0.5131, 0.2088], ["O", 0.0671, 0.8781, 0.1653], ["O", 0.6889, 0.5254, 0.4919], ["O", 0.8565, 0.6685, 0.5528], ["O", 0.5117, 0.9106, 0.7252], ["O", 0.4369, 0.0799, 0.4762], ["O", 0.6907, 0.1115, 0.8964], ["Zr", 0.4906, 0.8751, 0.1458], ["Ba", 0.707, 0.104, 0.1233], ["O", 0.3166, 0.1655, 0.6517], ["O", 0.9505, 0.3401, 0.6395], ["O", 0.4207, 0.1529, 0.8743], ["Ba", 0.4077, 0.7743, 0.5187], ["O", 0.1364, 0.077, 0.0113], ["O", 0.5389, 0.997, 0.281], ["Zr", 0.4678, 0.2291, 0.582], ["O", 0.6676, 0.8553, 0.1545], ["Ba", 0.9964, 0.0409, 0.3179], ["Zr", 0.1338, 0.526, 0.3421], ["O", 0.9948, 0.6176, 0.0153], ["Zr", 0.0044, 0.7179, 0.2018], ["O", 0.7007, 0.8243, 0.8461], ["O", 0.0404, 0.8979, 0.5302], ["O", 0.0937, 0.1401, 0.5547], ["Zr", 0.7886, 0.2303, 0.6116], ["O", 0.7107, 0.6024, 0.9917], ["N", 0.6171, 0.1685, 0.6584], ["Zr", 0.7227, 0.4938, 0.8477], ["N", 0.3341, 0.1679, 0.1629], ["Zr", 0.2363, 0.8275, 0.2561], ["O", 0.8499, 0.6095, 0.7743], ["O", 0.8155, 0.9052, 0.6681], ["O", 0.4226, 0.5575, 0.5399], ["O", 0.4787, 0.3579, 0.7147], ["N", 0.8045, 0.331, 0.4496], ["Zr", 0.5664, 0.4875, 0.6128], ["Zr", 0.5135, 0.7586, 0.8249], ["Zr", 0.0877, 0.3267, 0.5163], ["Zr", 0.851, 0.523, 0.0891], ["O", 0.1408, 0.3419, 0.0681], ["Ba", 0.7125, 0.692, 0.3416], ["O", 0.6093, 0.3734, 0.9209], ["O", 0.5835, 0.2484, 0.2601], ["N", 0.4868, 0.7526, 0.0016], ["O", 0.5218, 0.5055, 0.304], ["Zr", 0.0187, 0.7294, 0.501], ["Zr", 0.7425, 0.7847, 0.0214], ["O", 0.1885, 0.6841, 0.1372], ["Zr", 0.4492, 0.1451, 0.2957], ["N", 0.2746, 0.9344, 0.6223]]}, "structure_after_r2scan": {"lattice_angstrom": [[11.754, -0.106, -0.046], [-0.106, 11.418, -0.03], [-0.046, -0.03, 11.458]], "sites_fractional": [["O", 0.8452, 0.0918, 0.5155], ["Zr", 0.9703, 0.0229, 0.6322], ["N", 0.3442, 0.7287, 0.7893], ["O", 0.4006, 0.7927, 0.285], ["Zr", 0.7451, 0.7388, 0.6731], ["Zr", 0.2933, 0.7459, 0.9659], ["N", 0.9969, 0.494, 0.4631], ["Zr", 0.8558, 0.4822, 0.5611], ["O", 0.9264, 0.7859, 0.349], ["O", 0.3064, 0.8955, 0.0974], ["Zr", 0.1599, 0.8392, 0.7314], ["N", 0.5238, 0.3497, 0.4788], ["O", 0.8544, 0.4199, 0.9457], ["O", 0.8421, 0.701, 0.1479], ["N", 0.1183, 0.7744, 0.9015], ["Ba", 0.287, 0.5099, 0.7367], ["Zr", 0.7926, 0.9899, 0.8346], ["Zr", 0.0513, 0.933, 0.9682], ["N", 0.0892, 0.6818, 0.6715], ["Zr", 0.3257, 0.0669, 0.018], ["O", 0.4909, 0.0179, 0.0506], ["O", 0.6391, 0.7734, 0.5442], ["Zr", 0.146, 0.5173, 0.0552], ["Ba", 0.0163, 0.2622, 0.8917], ["N", 0.8664, 0.9267, 0.9844], ["O", 0.8818, 0.2013, 0.2199], ["O", 0.3269, 0.2569, 0.384], ["O", 0.1038, 0.4831, 0.8664], ["N", 0.1385, 0.7034, 0.3621], ["Zr", 0.6499, 0.3903, 0.3517], ["Zr", 0.018, 0.6271, 0.8308], ["N", 0.6095, 0.613, 0.7478], ["Ba", 0.4875, 0.5086, 0.0834], ["N", 0.2727, 0.4555, 0.2478], ["N", 0.0364, 0.9724, 0.7891], ["N", 0.0794, 0.2924, 0.3452], ["O", 0.2224, 0.9791, 0.3525], ["O", 0.8688, 0.1353, 0.7457], ["O", 0.7276, 0.3969, 0.6907], ["Zr", 0.2139, 0.287, 0.2215], ["Zr", 0.3833, 0.4371, 0.4011], ["Zr", 0.5728, 0.2275, 0.8347], ["Ba", 0.6464, 0.9858, 0.4969], ["N", 0.7698, 0.4504, 0.2286], ["O", 0.2972, 0.5633, 0.9786], ["O", 0.2215, 0.4373, 0.5033], ["Zr", 0.2526, 0.0612, 0.5106], ["O", 0.2845, 0.9462, 0.8711], ["Zr", 0.9085, 0.3511, 0.3004], ["Zr", 0.3802, 0.0096, 0.7466], ["N", 0.0103, 0.5153, 0.2099], ["O", 0.0688, 0.8805, 0.1619], ["O", 0.6884, 0.5246, 0.4927], ["O", 0.8549, 0.6713, 0.5498], ["O", 0.5121, 0.9079, 0.7218], ["O", 0.4354, 0.0778, 0.4741], ["O", 0.6867, 0.1121, 0.9017], ["Zr", 0.4901, 0.8753, 0.1458], ["Ba", 0.702, 0.108, 0.1288], ["O", 0.3207, 0.1617, 0.6526], ["O", 0.9488, 0.3406, 0.6414], ["O", 0.4219, 0.15, 0.8731], ["Ba", 0.412, 0.7732, 0.5213], ["O", 0.1428, 0.0781, 0.0087], ["O", 0.5421, 0.0014, 0.2808], ["Zr", 0.4718, 0.2246, 0.5849], ["O", 0.6651, 0.8519, 0.1528], ["Ba", 0.9947, 0.036, 0.3184], ["Zr", 0.131, 0.5224, 0.3433], ["O", 0.9965, 0.6176, 0.016], ["Zr", 0.0085, 0.7203, 0.204], ["O", 0.6976, 0.8261, 0.8489], ["O", 0.048, 0.8917, 0.5494], ["O", 0.0946, 0.1404, 0.5522], ["Zr", 0.7885, 0.2301, 0.6118], ["O", 0.7151, 0.6042, 0.9926], ["N", 0.6196, 0.1651, 0.6603], ["Zr", 0.7241, 0.492, 0.8495], ["N", 0.3351, 0.1714, 0.1619], ["Zr", 0.2383, 0.8288, 0.2534], ["O", 0.8508, 0.6084, 0.7699], ["O", 0.8188, 0.9051, 0.6724], ["O", 0.424, 0.5528, 0.5418], ["O", 0.4819, 0.3558, 0.7156], ["N", 0.8024, 0.3308, 0.4507], ["Zr", 0.5669, 0.4859, 0.6136], ["Zr", 0.514, 0.755, 0.8247], ["Zr", 0.0841, 0.3278, 0.5181], ["Zr", 0.8525, 0.5241, 0.0905], ["O", 0.139, 0.3413, 0.069], ["Ba", 0.7199, 0.6947, 0.3432], ["O", 0.6098, 0.3743, 0.9234], ["O", 0.5806, 0.2515, 0.2565], ["N", 0.4807, 0.7514, 0.0012], ["O", 0.5198, 0.5056, 0.3047], ["Zr", 0.0177, 0.7241, 0.4999], ["Zr", 0.7484, 0.7865, 0.023], ["O", 0.189, 0.688, 0.1335], ["Zr", 0.4485, 0.1474, 0.2959], ["N", 0.2779, 0.93, 0.6187]]}, "run_times": ["r²SCAN and HSE06 on the channel's crystal in our DFT code (4 atoms): 11 s on 16 vCPUs (Intel Xeon).", "melt, quench and vibrations of the glass with PET-MAD, 6 runs (100 atoms): 878 to 2,036 s each on 4 vCPUs (AMD EPYC, Intel Xeon).", "r²SCAN relaxation of the glass in our DFT code, 6 runs (100 atoms): 251 to 513 s each on 16 vCPUs (AMD EPYC, Intel Xeon).", "levels of the glass in our DFT code, once with HSE06 and twice with dielectric-dependent PBE0, 6 runs (100 atoms): 338 to 525 s each on 16 vCPUs (AMD EPYC, Intel Xeon).", "melt and quench of the insulator on the channel with PET-MAD, 10 runs (281 atoms): 863 to 5,090 s each on 16 vCPUs (AMD EPYC, Intel Xeon).", "r²SCAN relaxation of the stack in our DFT code, 10 runs (371 atoms): 368 to 1,240 s each on 16 vCPUs (AMD EPYC, Intel Xeon)."]}